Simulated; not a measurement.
{"formula": "Li3FeHP2O8", "space_group": "P-1", "property": "magnetic ground state among collinear orders", "method": {"name": "r²SCAN+U (U = 2.5 eV on Fe)", "program": "dft", "known_error": "On oxides and halides with a U in our tests, it told rightly whether a magnet has a net moment or is an antiferromagnet in 158 of 184, missed measured ordered moments by 0.3 μB on average, and gave an order to 10 of 11 that really have none. Its competing phases and elements may have used any of our builds. Put on one zero, their energies agreed within 0.13 meV per atom in nine of ten, but about one magnetic run in fifty ended in another state."}, "notes": ["The moments are spins alone, and a site's is that within a sphere whose radius is about 0.4 of its atom's shortest bond.", "In our tests on oxides, the gap in r²SCAN with a U missed measured ones by 0.5 eV on average, and was about as often too wide as too narrow."], "caution": "Some of these results are doubtful; see the notes after them.", "structure": {"cell": {"a": 4.963, "b": 5.016, "c": 6.173, "alpha": 88.82, "beta": 89.61, "gamma": 67.66}, "sites": [["Li", "1a", 0, 0, 0], ["Li", "2i", 0.379, 0.2225, 0.7452], ["Fe", "1b", 0, 0, 0.5], ["H", "1c", 0, 0.5, 0], ["P", "2i", 0.3582, 0.3598, 0.2531], ["O", "2i", 0.216, 0.2953, 0.0433], ["O", "2i", 0.2391, 0.2484, 0.4492], ["O", "2i", 0.2742, 0.6876, 0.2608], ["O", "2i", 0.3123, 0.8094, 0.7637]], "relaxed_in": "r²SCAN+U (U = 2.5 eV on Fe)", "starting_structure": "a calculated one from the Materials Project"}, "values": {"magnetic_order": "antiferromagnetic", "kind_of_order_is_decided_in_this_method": true, "net_moment_μB_per_formula_unit": 0.0, "site_moments_μB": {"Fe": [3.45, -3.45]}, "list_of_orders": [{"order": "the ground state's order (spins opposed in all of the Fe–Fe pairs at 4.96 Å, none at 5.02 Å and all at 6.17 Å)", "energy_meV_per_magnetic_atom": -0.7}, {"order": "spins opposed in all of the Fe–Fe pairs at 4.96 Å, none at 5.02 Å and none at 6.17 Å", "energy_meV_per_magnetic_atom": -0.6}, {"order": "spins opposed in none of the Fe–Fe pairs at 4.96 Å, all at 5.02 Å and all at 6.17 Å", "energy_meV_per_magnetic_atom": -0.6}, {"order": "spins opposed in none of the Fe–Fe pairs at 4.96 Å, all at 5.02 Å and none at 6.17 Å", "energy_meV_per_magnetic_atom": -0.6}, {"order": "parallel spins", "energy_meV_per_magnetic_atom": 0}]}, "ground_state": {"method": "r²SCAN+U", "program": "dft", "energy_above_hull_meV_per_atom": 30}, "notes_on_the_results": {"notes": ["By their coarse meshes of k-points, the list's energies can be several meV off.", "The lowest orders that were compared lie within 1 meV per magnetic atom of each other, so in this method the crystal would order only below about 10 K, if at all, unless other pairs of spins couple more strongly.", "Spins are opposed in all of the Fe–Fe pairs at 4.96 Å and in none at 5.02 Å. The spins form alternating (1 0 −1) layers, 3.7 Å apart.", "This is the lowest state found from nine collinear starts. The list's distances and energies, per Fe, are from rougher runs with fewer k-points, on the structure relaxed from parallel spins. With the full k-points, and relaxed only where that promised a gain, this state lies 0.7 meV per Fe below parallel spins. Relaxing this order promised next to no gain, so its structure is the one to which the parallel start relaxed. The list leaves out further states, from 0.0 up.", "The electrons with a U may settle in several states, and this is the lowest that a search found in this cell."]}}